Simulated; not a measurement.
{"formula": "Ca2(O2)F5", "space_group": "Cmmm", "property": "orbital make-up of the electronic states", "method": {"name": "r²SCAN, with Löwdin's projections of the states", "program": "our DFT code", "known_error": "In our tests on 61 crystals, our DFT code and VASP agreed within 0.05 eV on a centre and 1 point on a share nine times in ten, but another choice of orbitals often changes a share by 10 to 60% of itself, and typically moves a centre by 0.1 eV, or by 0.3 for an early metal's d and 0.7 for a metal's p."}, "notes": ["Our DFT code projects the states on free atoms' orbitals, made orthogonal by Löwdin's method, and our own script averages over energy, so counts and shares are approximate.", "A shell's centre is the mean energy of the middle 80% of its filled states, over all its element's atoms, and its marks are the means around their 10% and 90% points. Its count includes its share of the bonds, so a formally empty shell has one too.", "What a shell has below the lowest energy that is counted, as in the 2s bands of N, O and F, is left out, so its count can be short.", "Energies are from the valence-band top, and states are counted down to −12 eV. A shell may have gaps between its marks, so its centre is a mean and needn't be a level. Weight in a distant band can pull a mark far out, and the centre too.", "The shares of the highest filled and the lowest empty state are means over any states that are degenerate with them. Those within 0.3 eV can differ, since a flatter band nearby can outweigh that state.", "The rest of the states lies in shells that aren't named, such as most elements' outer s, or in no orbital, as between the atoms. Most metals' empty p shells aren't projected on, so their neighbours' counts and shares take in part of that weight.", "The empty d shell of Ca is projected on for the shares, and not for the counts.", "The d shell of Ca is wide enough to take in part of the neighbours' states, so its weight in the filled states can be too high.", "The remaining notes are on the crystal's structure and ground state.", "Where the moments lie on non-metals, the gap in r²SCAN can be far narrower than a hybrid functional's.", "r²SCAN can choose the wrong magnetic order, or give one to a crystal that really has none."], "caution": "The crystal's structure or ground state is in some doubt; see the notes after the results.", "structure": {"cell": {"a": 4.265, "b": 14.486, "c": 4.505}, "sites": [["Ca", "4i", 0, 0.1493, 0], ["O", "4j", 0, 0.4604, 0.5], ["F", "2a", 0, 0, 0], ["F", "4i", 0, 0.3107, 0], ["F", "4j", 0, 0.1232, 0.5]], "relaxed_in": "r²SCAN", "starting_structure": "a calculated one from the Alexandria database"}, "values": {"filled_shells": {"O 2p": {"electrons_per_atom": 3.4, "centre_eV": -7.04, "lower_mark_eV": -9.1, "upper_mark_eV": -1.2}, "F 2p": {"electrons_per_atom": 5.7, "centre_eV": -1.24, "lower_mark_eV": -2.0, "upper_mark_eV": -0.4}}, "shares_within_0.3_eV_of_the_valence_band_top_percent": {"F 2p": 98, "Ca 3d": 1, "the rest": 1}, "shares_within_0.3_eV_of_the_conduction_band_bottom_percent": {"O 2p": 67, "F 2p": 32, "the rest": 1}, "shares_of_the_highest_filled_state_percent": {"F 2p": 99, "Ca 3d": 1, "the rest": 1}, "shares_of_the_lowest_empty_state_percent": {"O 2p": 69, "F 2p": 29, "Ca 3d": 1, "the rest": 1}, "other_spins_edge_below_the_valence_band_top_eV": 0.07, "other_spins_edge_above_the_conduction_band_bottom_eV": 0.97, "top_and_bottom_have_opposite_spins": false}, "ground_state": {"method": "r²SCAN", "program": "our DFT code", "energy_above_hull_meV_per_atom": 118, "magnetic_order": "ferromagnetic", "kind_of_order_is_decided_in_this_method": false}, "notes_on_the_results": {"notes": ["The remaining notes are on the crystal's structure and ground state.", "The magnetic order is undecided, since the lowest states are too close to rank with confidence."]}, "run_times": {"this_property": ["Our DFT code, r²SCAN single point with density of states, 2 runs (9 atoms, 7×7×7 k-mesh, 2,352-point k-mesh for the density of states, spin-polarised): 21 to 30 s each on 16 vCPUs.", "Of these, the runs added for the analysis of the shells used 5.6 vCPU-minutes.", "Of these, the runs added for the analysis of the band edges used 8.0 vCPU-minutes."]}}